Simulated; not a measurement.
{"formula": "PdAsO4", "space_group": "Pnc2", "property": "magnetic ordering temperature, exchange couplings and magnons", "method": {"name": "r²SCAN fit to collinear orders' energies, with a classical Monte Carlo", "program": "The DFT code and UppASD 6.0.2", "known_error": "On insulators in our tests, it came within a quarter of the measured ordering temperature for 8 of 17, and was mostly too high."}, "notes": ["The couplings are from the energies of collinear orders, with the relaxed crystal held. 21 runs were made, in cells of up to 24 atoms. The k-meshes have 72 to 160 points.", "The magnons are from linear spin-wave theory without anisotropy.", "The Curie–Weiss temperature is much rougher than an ordering temperature, and can have the wrong sign where couplings compete.", "A coupling's neighbours are the number of such pairs that an atom of its first site has, on average.", "With the same couplings, quantum spins S would have mean-field and Curie–Weiss temperatures (S + 1)/S times as large as these classical ones.", "The remaining notes are on the crystal's structure and ground state.", "r²SCAN can choose the wrong magnetic order, or give one to a crystal that really has none."], "caution": "Some of these results are doubtful; see the notes after them.", "structure": {"cell": {"a": 5.223, "b": 4.351, "c": 5.316}, "sites": [["Pd", "2a", 0, 0, 0], ["As", "2b", 0.5, 0, 0.2957], ["O", "4c", 0.2001, 0.2152, 0.26], ["O", "4c", 0.3594, 0.7493, 0.5354]], "relaxed_in": "r²SCAN", "starting_structure": "a calculated one from the Alexandria database"}, "values": {"neel_temperature_K": 140, "mean_field_temperature_K": 197, "curie_weiss_temperature_K": -90, "model_keeps_the_order": true, "magnon_bandwidth_meV": 130, "fastest_magnon_speed_km_per_s": 59, "slowest_magnon_speed_km_per_s": 17, "mean_spins_with_what_they_induce_μB": {"Pd": 1.0}, "chief_couplings": [{"pair": "Pd–Pd", "distance_Å": 3.43, "neighbours": 4, "spins": "parallel", "J_meV": 3.5}, {"pair": "Pd–Pd", "distance_Å": 5.22, "neighbours": 2, "spins": "opposed", "J_meV": -4.3}, {"pair": "Pd–Pd", "distance_Å": 6.25, "neighbours": 4, "spins": "opposed", "J_meV": 0.5}, {"pair": "Pd–Pd", "distance_Å": 6.8, "neighbours": 2, "spins": "opposed", "J_meV": -15.3}]}, "ground_state": {"method": "r²SCAN", "program": "dft", "energy_above_hull_meV_per_atom": 105, "magnetic_order": "antiferromagnetic"}, "notes_on_the_results": {"notes": ["They are fitted to E = −Σ J e·e over pairs of unit vectors, so a positive J favours parallel spins. There are 7 couplings, out to 6.9 Å, which take in those of longer bonds. Of the couplings, 3 are too small to tell from none, and taken as none. The fit has no separate term for 2 bonds within that reach, the shortest at 6.25 Å, so their couplings are either missing or taken in by others. The fit misses the energies by 0.60 meV per spin, where those energies span 53 meV per spin. So large a misfit could hide weak couplings that matter, so the results are rough.", "All of one atom's couplings add up to: Pd +50.9 meV. In such a sum each counts as positive where it favours this order. In the model, parallel spins lie 37 meV per spin above this order, with the structure held.", "In the model this order is stable against every small turn, so no spiral, canting or other order lies lower.", "The remaining notes are on the crystal's structure and ground state.", "Without a U, the gap in r²SCAN of a compound with moments on an open d shell can be several times too narrow."]}, "run_times": {"this_property": ["r²SCAN single point, 16 runs (24 atoms, spin-polarised): from 11 s (72 k-points) to 35 s (80 k-points) on 16 vCPUs, summing to 6.1 min.", "r²SCAN single point, 5 runs (spin-polarised): from 17 s to 49 s (both of those: 24 atoms, 72 k-points) on 4 vCPUs, summing to 3.0 min.", "UppASD, classical Heisenberg Monte Carlo temperature scan with the model's ground state and spin waves (4 spins and 24 couplings per cell, supercells of some thousands of spins): 16 s on 16 vCPUs (Intel Xeon).", "Together these used 1.9 vCPU-hours."]}}